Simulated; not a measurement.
{"formula": "Sr2Pt4Zn3Si", "space_group": "P-4m2", "property": "plasma frequency and Fermi velocity", "method": {"name": "r²SCAN", "program": "The DFT code and BoltzTraP2 26.3.1", "known_error": "In our tests on 28 metals, its plasma frequencies missed the measured ones by 13% in the median and were mostly too high, most of all in the magnets Fe and FeSn, at 1.7 and 2.6 times the measured."}, "notes": ["BoltzTraP2 interpolated the bands from 660 irreducible k-points. The sums over the Fermi surface are at 300 K, without spin–orbit coupling. The plasma frequency is Drude's, unscreened. All electrons are taken to have one mean free path λ, which isn't calculated. Correlations that make electrons heavier are left out."], "values": {"plasma_frequency_eV": 4.48, "rms_fermi_velocity_1e5_m_per_s": 5.82, "resistivity_times_mean_free_path_1e-16_ohm_m2": 15.4, "lowest_plasma_frequency_eV": 2.84, "highest_plasma_frequency_eV": 5.1, "resistivity_times_mean_free_path_along_best_axis_1e-16_ohm_m2": 12.1, "resistivity_times_mean_free_path_along_worst_axis_1e-16_ohm_m2": 34.5}, "structure": {"cell": {"a": 4.336, "c": 10.197}, "sites": [["Sr", "2g", 0, 0.5, 0.2446], ["Pt", "1a", 0, 0, 0], ["Pt", "1b", 0.5, 0.5, 0], ["Pt", "2g", 0, 0.5, 0.6164], ["Zn", "1c", 0.5, 0.5, 0.5], ["Zn", "2g", 0, 0.5, 0.8672], ["Si", "1d", 0, 0, 0.5]], "relaxed_in": "r²SCAN", "starting_structure": "a calculated one from the Alexandria database"}, "ground_state": {"method": "r²SCAN", "program": "dft", "energy_above_hull_meV_per_atom": 53, "magnetic_order": "none"}, "notes_on_the_results": {"notes": ["The plasma frequency is 5.10 eV in the ab plane and 2.84 along c, with a root mean square of 4.48. On their own k-mesh, these sums have 0.43 states per eV and atom at the Fermi level.", "The resistivity times λ is 12.1 × 10⁻¹⁶ Ω m² in the ab plane and 34.5 along c, with a harmonic mean of 15.4."]}, "run_times": {"this_property": ["r²SCAN single point with band energies (10 atoms, 256 k-points, bands at 50 k-points): 53 s on 4 vCPUs (Intel Xeon).", "r²SCAN single point with band energies, 6 runs (10 atoms, 256 k-points): from 21 s (bands at 276 k-points) to 57 s (bands at 320 k-points) on 16 vCPUs (Intel Xeon), summing to 4.0 min.", "BoltzTraP2, band interpolation and Boltzmann transport, 4 runs (10 atoms, 9 bands): from 5 s (50 irreducible k-points) to 15 s (660 irreducible k-points) on 4 vCPUs (Intel Xeon), summing to 38 s.", "Together these used 69 vCPU-minutes."]}}